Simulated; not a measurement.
{"formula": "Re", "space_group": "P6_3/mmc", "property": "the elastic constants, and the bulk, shear and Young's moduli", "method": {"name": "small strains, starting from the crystal as relaxed in MS2", "program": "VASP 6.6.1", "run_in": "MS2", "as_run": ["VASP strained the relaxed crystal, in MS2."], "in_general": "The cell is strained slightly along each independent direction, its atoms are relaxed, and the elastic constants are read from the stresses, in the ground state's own method and magnetic order. The moduli are Hill's means for a dense polycrystal at 0 K. They say how a perfect crystal gives at first, and nothing of when it yields or breaks. Our DFT code, VASP or ABINIT gives the forces and stresses, and our own scripts fit the constants to them. Outside our DFT code they also relax the atoms, and they correct VASP's stress for its cutoff."}, "notes": ["VASP strained the relaxed crystal, in MS2."], "caution": "Some of these results are doubtful; see the notes after them.", "structure": {"cell": {"a": 2.745, "c": 4.432}, "sites": [["Re", "2c", "1/3", "2/3", 0.25]], "relaxed_in": "MS2", "starting_structure": "a measured one from the Crystallography Open Database"}, "values": {"bulk_modulus_in_GPa": null, "shear_modulus_in_GPa": null, "Young's_modulus_in_GPa": null}, "notes_on_the_results": {"notes": ["Stiffness: no reliable result. The energy jumps in a strained cell, as it does where the electrons end in another state, so the stresses give no reliable elastic constants.", "A linear fit to the stresses all the same gives, in GPa, C₁₁ = 588, C₁₂ = 216, C₁₃ = 156, C₃₃ = 647, C₄₄ = 176 (atoms relaxed under strains of about 2%, x along a and y in the plane of a and b). Hill's mean of those gives a bulk modulus of 320 GPa and a shear modulus of 192 GPa. These numbers may be far off, and don't count as results."]}, "run_times": {"this_calculation": ["The learned potential PET-OMat, finite-difference Hessian to precondition DFT's relaxation, 4 runs (2 atoms): 1 to 8 s each on 4 vCPUs (AMD EPYC), summing to 18 s.", "VASP, MS2 relaxation in a fixed cell for the elastic constants, 2 runs (2 atoms, 17,100 k-points, 1 step): 79 s to 3.4 min each on 16 vCPUs (AMD EPYC).", "VASP, MS2 relaxation in a fixed cell for the elastic constants, 2 runs (2 atoms, 17,100 k-points): 25 min (6 steps) and 2.3 h (2 steps) on 32 vCPUs (AMD EPYC).", "Together these used 90 vCPU-hours."]}}